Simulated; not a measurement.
{"formula": "RbK2TaSe4", "space_group": "I-42m", "property": "relaxed structure and formation energy", "method": {"name": "r²SCAN+rVV10", "program": "dft"}, "notes": ["A learned potential took the relaxation's first steps, and DFT finished it. No distortion of lower symmetry was looked for, except any that an order of spins or orbitals brings, so the crystal may be unstable against one.", "The values with spin–orbit coupling rest on a further run, with no atom moved. All the others leave it out.", "The hull is built from a list of measured and predicted phases of these elements, in the same method. Most of those were relaxed by a learned potential and then loosely by DFT, which in a few left the potential's cell as it was.", "In our tests the cohesive energies of 22 transition metals missed by 0.4 eV per atom on average, and a compound carries its elements' errors in proportion.", "The formation energy is relative to bcc Rb, bcc K, bcc Ta and trigonal Se.", "Our list of phases has no other structure of this formula, so none was compared.", "The gap in r²SCAN+rVV10 is typically 20 to 30% too narrow, by our tests."], "values": {"formation_energy_eV_per_atom": -1.298, "energy_above_hull_meV_per_atom": 25, "cohesive_energy_eV_per_atom": 4.03, "band_gap_eV": 2.28, "gap_is_direct": true, "least_direct_gap_eV": 2.28, "density_g_per_cm3": 4.22, "volume_Å3_per_atom": 32.51, "magnetic_order": "none", "formation_energy_with_spin_orbit_eV_per_atom": -1.298, "band_gap_with_spin_orbit_eV": 2.22, "least_direct_gap_with_spin_orbit_eV": 2.22, "dimensions_of_bonding": 3, "is_polar": false, "nearest_neighbours_Å": {"Ta–Se": 2.41, "K–Se": 3.24, "Rb–Se": 3.38}, "neighbours": {"Rb": "8 Se (4 at 3.38 and 4 at 3.90 Å) [RbSe₈ triangular dodecahedron]", "K": "8 Se (4 at 3.24 and 4 at 4.01 Å), 2 Rb at 3.97 Å and 2 Ta at 3.97 Å [distorted KSe₈ triangular dodecahedron]", "Ta": "4 Se at 2.41 Å [TaSe₄ tetrahedron]", "Se": "1 Ta at 2.41 Å, 4 K (2 at 3.24 and 2 at 4.01 Å) and 2 Rb at 3.38 and 3.90 Å"}, "lowest_mixture_of_other_formulas": [{"formula": "K3TaSe4", "space_group": "Cmc2_1", "share_of_atoms": 0.667, "formation_energy_eV_per_atom": -1.31, "structure_is_from": "our own calculations"}, {"formula": "Rb3TaSe4", "space_group": "Pnma", "share_of_atoms": 0.333, "formation_energy_eV_per_atom": -1.35, "structure_is_by_analogy": true}], "energy_above_that_mixture_meV_per_atom": 25}, "structure": {"cell": {"a": 7.946, "c": 8.238}, "sites": [["Rb", "2a", 0, 0, 0], ["K", "4c", 0, 0.5, 0], ["Ta", "2b", 0, 0, 0.5], ["Se", "8i", 0.1757, 0.1757, 0.3324]], "relaxed_in": "r²SCAN+rVV10", "before_relaxation": {"source": "a calculated one from the Open Quantum Materials Database", "space_group": "I-42m", "cell": {"a": 8.134, "c": 8.42}, "sites": [["Rb", "2a", 0, 0, 0], ["K", "4c", 0, 0.5, 0], ["Ta", "2b", 0, 0, 0.5], ["Se", "8i", 0.1729, 0.1729, 0.3344]]}}, "notes_on_the_results": {"notes": ["The relaxed crystal is itself among the listed phases, one from OQMD.", "No moments survive from a start with parallel spins.", "The band gap is direct, at the zone-boundary point k = (0, 0, 1). Here k is in the reciprocal axes of the conventional cell."], "on_the_method": {"known_error": "On compounds with a large volume per atom in our tests, it missed measured formation enthalpies by 0.06 eV per atom and volumes by 1.7% on average. Its competing phases and elements may have used any of our builds. Put on one zero, their energies agreed within 0.13 meV per atom in nine of ten, but about one magnetic run in fifty ended in another state."}}, "run_times": {"relaxation_and_ground_state": ["The learned potential PET-MAD, first guess at the structure, which DFT may not use (8 atoms): 9 s on 4 vCPUs (AMD EPYC).", "r²SCAN+rVV10 single point, 3 runs (8 atoms): from 11 s (3×3×3 k-mesh) to 22 s (32 k-points, spin-polarised) on 4 vCPUs (Intel Xeon), summing to 52 s.", "r²SCAN+rVV10 relaxation (8 atoms, 32 k-points, 5 steps): 13 s on 4 vCPUs (Intel Xeon).", "r²SCAN+rVV10 single point with band energies, 2 runs (8 atoms, 32 k-points): 10 s (bands at 3 k-points) and 18 s (bands at 37 k-points) on 4 vCPUs (Intel Xeon).", "r²SCAN+rVV10+SOC single point with band energies (8 atoms, 3×3×3 k-mesh, bands at 8 k-points): 5 s on 16 vCPUs (AMD EPYC).", "Together these used 8.1 vCPU-minutes."]}}